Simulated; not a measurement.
{"material": "amorphous Co₇₄Fe₁₁Y₁₀B₅", "nominal_atomic_percent": {"B": 5.0, "Co": 74.0, "Fe": 11.0, "Y": 10.0}, "how_its_cells_were_made": "The learned potential PET-OMat-S 1.0 cooled 4 melts of about 100 atoms (starting temperature 3100 to 3700 K) at 86 to 100 K/ps, with its pressure corrected to DFT's, to 45% of their starting temperature, and then to 300 K in a few ps. VASP, in r²SCAN at one k-point, with collinear spin from a ferromagnetic start, then relaxed each glass's atoms and volume at 0 K. So fast a quench leaves more disorder than a real glass has, and the composition may really crystallise or unmix.", "cell": "Number 2 of 4. One cell's values scatter about the glass's.", "atoms_in_the_cell": {"B": 5, "Co": 75, "Fe": 11, "Y": 10}, "structure": {"method": "A learned potential's quench, relaxed in r²SCAN by VASP.", "cubic_cell_side_angstrom": 10.821, "positions_angstrom": {"B": [[5.92, 9.08, 8.3], [9.41, 0.96, 10.35], [6.67, 3.65, 10.07], [10.67, 4.72, 10.65], [1.9, 1.71, 4.34]], "Co": [[10.3, 5.91, 1.37], [2.03, 8.09, 4.26], [8.59, 4.49, 0.02], [3.09, 6.03, 9.46], [7.87, 5.1, 4.87], [10.63, 1.55, 3.38], [10.31, 3.47, 1.67], [5.8, 5.74, 2.97], [1.24, 3.71, 4.93], [0.99, 0.01, 4.99], [0.41, 9.04, 8.74], [7.53, 4.74, 8.58], [6.24, 4.44, 0.94], [3.99, 3.47, 10.43], [5.87, 4.73, 6.93], [7.09, 7.65, 3.6], [1.37, 4.56, 9.36], [10.02, 3.88, 3.92], [6.03, 6.51, 5.46], [5.91, 3.94, 4.56], [9.76, 8.27, 1.55], [1.01, 7.47, 10.43], [2.56, 2.22, 6.25], [1.69, 2.85, 2.71], [7.63, 9.24, 1.72], [6.68, 6.36, 10.36], [0.79, 1.25, 0.87], [5.27, 4.99, 9.23], [8.63, 5.91, 6.95], [5.49, 7.81, 1.56], [6.03, 1.33, 4.42], [8.24, 2.36, 0.98], [6.06, 2.91, 2.58], [1.03, 3.43, 7.4], [7.61, 0.2, 10.82], [4.92, 2.56, 6.2], [3.74, 2.72, 4.11], [0.21, 9.39, 3.16], [1.72, 9.05, 6.71], [10.5, 10.62, 6.92], [10.19, 1.86, 8.03], [0.32, 0.36, 9.51], [1.95, 5.6, 0.71], [0.93, 9.56, 0.85], [5.75, 9.8, 3.2], [10.74, 8.85, 5.34], [6.94, 0.72, 2.22], [9.58, 9.65, 10.59], [5.9, 0.39, 6.75], [4.45, 6.56, 7.63], [9.83, 4.29, 8.54], [8.35, 2.24, 3.37], [4.9, 7.93, 9.69], [4.49, 5.92, 0.51], [7.05, 8.7, 10.28], [1.24, 7.52, 2.08], [2.58, 8.12, 8.7], [1.69, 0.2, 2.71], [9.74, 8.15, 7.15], [10.75, 1.88, 5.76], [5.71, 0.02, 9.26], [3.6, 7.93, 6.11], [5.91, 8.85, 6.22], [4.0, 1.35, 8.06], [1.92, 2.18, 9.18], [7.94, 7.8, 5.8], [3.4, 6.63, 2.52], [3.12, 7.91, 0.43], [5.52, 10.02, 0.74], [4.1, 9.63, 7.75], [5.85, 2.67, 8.47], [1.87, 3.31, 0.53], [5.98, 1.89, 0.03], [10.06, 4.34, 6.17], [10.45, 2.74, 10.23]], "Fe": [[1.82, 0.38, 7.55], [3.31, 9.2, 2.35], [7.84, 6.75, 1.52], [6.74, 7.14, 8.03], [3.83, 4.25, 2.15], [8.09, 4.53, 2.53], [8.13, 2.36, 9.34], [3.49, 3.89, 7.99], [4.69, 7.89, 4.04], [1.35, 5.14, 2.91], [9.54, 0.27, 1.73]], "Y": [[9.28, 6.93, 9.64], [9.92, 6.72, 4.03], [3.51, 5.25, 5.09], [4.03, 1.29, 1.89], [8.44, 10.31, 4.52], [8.23, 10.3, 8.15], [3.72, 10.63, 5.09], [1.04, 6.33, 7.14], [7.91, 2.64, 6.35], [3.02, 10.49, 10.16]]}}, "density": {"method": "The volume that VASP's r²SCAN gave after the learned potential's quench.", "known_error": "Against 31 measured amorphous metals it was 3% high on average, and its root-mean-square error in a change was 9%.", "g_per_cm3": 7.83}}